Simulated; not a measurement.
{"formula": "LaIn2GaBr6", "space_group": "R3", "property": "spin–orbit splittings at the band edges", "method": {"name": "r²SCAN with spin–orbit coupling", "program": "dft", "known_error": "In our tests on 11 semiconductors with no atom heavier than tellurium, r²SCAN's split-off energies were typically 5% under the measured ones (in Carrier and Wei, arXiv:cond-mat/0403409), while its gaps are usually too narrow, and its spin splittings have had only one test against measurement (Sakano et al., arXiv:1205.3005)."}, "notes": ["The bands, and so the gap, were made self-consistent with spin–orbit coupling, with no atom moved.", "Coordinates of k are in the reciprocal axes of the conventional cell.", "The remaining notes are on the crystal's structure and ground state.", "The gap of a halide in r²SCAN+rVV10 is typically 25 to 35% too narrow, by our tests."], "caution": "The crystal's structure or ground state is in some doubt; see the notes after the results.", "structure": {"cell": {"a": 8.24, "c": 18.194}, "sites": [["La", "3a", 0, 0, 0], ["In", "3a", 0, 0, 0.2335], ["In", "3a", 0, 0, 0.7175], ["Ga", "3a", 0, 0, 0.4869], ["Br", "9b", 0.0157, 0.4108, 0.2603], ["Br", "9b", 0.054, 0.6488, 0.7723]], "relaxed_in": "r²SCAN+rVV10", "starting_structure": "a calculated one from the Alexandria database"}, "values": {"r²SCAN_gap_without_the_coupling_eV": 3.01, "r²SCAN_gap_with_the_coupling_eV": 2.97, "valence_top_at": "zone-boundary point k = (0, 0, 1.5)", "conduction_bottom_at": "near k = (0.08, −0.04, 1.5)", "valence_spin_splitting_meV": 0, "valence_spin_splitting_coefficient_α_eV_Å": "under 0.05", "conduction_spin_splitting_meV": 9, "conduction_spin_splitting_coefficient_α_eV_Å": 0.08}, "ground_state": {"method": "r²SCAN+rVV10", "program": "dft", "energy_above_hull_meV_per_atom": 114, "magnetic_order": "none"}, "notes_on_the_results": {"notes": ["Without the coupling, neither edge is a threefold level that lies clear of the other bands, so no split-off energy is given.", "Spins at the valence edge: the band's two branches lie within 1 meV of each other. Near the zone-boundary point k = (0, 0, 1.5) they have no splitting that is linear in k, or one with a coefficient under 0.05 eV Å. The fit gives about 0.044, which is too small to be resolved here.", "Spins at the conduction edge: the band's two branches lie 9.1 meV apart. The edge lies 0.064 Å⁻¹ from the zone-boundary point k = (0, 0, 1.5), where time reversal makes them meet, and 1.1 meV lower than the band there. Near that point they part by 2αk, with a linear coefficient α of 0.08 eV Å across [0 0 1] and next to nothing along it. The spins circle round the point at right angles to k, in Rashba's pattern. Their component along any one axis makes up at most 50% of their squared length, with each direction of k weighted by its splitting squared. Rashba's pattern makes up 87% of the spins' squared length, with the same weights.", "The remaining notes are on the crystal's structure and ground state.", "The crystal's relaxation moved far from the starting structure."]}, "run_times": {"this_property": ["r²SCAN single point, 2 runs (10 atoms): 12 s (3×3×3 k-mesh) and 31 s (5×5×5 k-mesh) on 4 vCPUs (Intel Xeon).", "r²SCAN single point with band energies, 2 runs (10 atoms, 3×3×3 k-mesh): 7 s (bands at 3 k-points) and 22 s (bands at 48 k-points) on 4 vCPUs (Intel Xeon).", "r²SCAN+SOC single point with band energies (10 atoms, 3×3×3 k-mesh, with a search for the band edges over many further k-points): 43 s on 16 vCPUs (Intel Xeon).", "Together these used 16 vCPU-minutes."]}}